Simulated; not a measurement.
{"formula": "Dy3AgGeS7", "space_group": "P6_3", "property": "point defect", "of": {"defect": "Ag on Dy's site"}, "method": {"name": "HSE06 supercell at one k-point, with the atoms held where r²SCAN left them after a search in PBEsol, and corrected for its size", "program": "VASP 6.6.1, with our DFT code for the band gap and the permittivities, and pydefect 0.10.1 for the correction"}, "notes": ["Charges from 0 to −4 were calculated, in a supercell of 48 atoms whose images lie 10.0 Å apart. There, at one mean-value k-point, away from Γ, VASP relaxed 17 defect structures with PBEsol, and then, with r²SCAN, the best at each charge that the defect held. A relaxation stops, often at its first step in the second functional, once it is predicted to gain under 4 meV more in the first or 8 meV in the second, and that gain is counted. One that runs out of steps may have up to 50 meV left. The size correction (after Kumagai and Oba) uses a static permittivity of 15.8 to 16.3 by axis.", "VASP then ran HSE06 on four of the defect's structures and on the perfect cell, with the atoms held. Those are the states that were stable in r²SCAN or might become so, with any other spin that lay lowest in PBEsol but that neither of the two could hold, and the hybrid hasn't tested any other charge. The valence-band top is the perfect cell's highest level, moved by r²SCAN's step from its k-point to the true top, and the gap of 2.9 eV is HSE06's by our DFT code. The 4f electrons of Dy are held in the core, so any band edge, level or trapping that they would bring is left out.", "Only the nearest neighbours are listed, so longer bonds may be left out.", "The remaining notes are on the crystal's structure and ground state.", "Dy is calculated as trivalent, with its 4f electrons held in the core, so their moment and levels are left out. Its PAW file is pslibrary's, regenerated with an added f projector that was set by agreement with VASP.", "r²SCAN puts Cu's and Ag's filled d levels too high, so such a compound's gap is typically 0.6 to 1.1 eV too narrow, and can close."], "caution": "Some of these results are doubtful; see the notes after them.", "values": {"host_band_gap_eV": 2.92, "stable_charges": null, "transition_levels": [{"charges": "0/-1", "above_valence_band_eV": null, "below_conduction_band_eV": null}, {"charges": "-1/-2", "above_valence_band_eV": null, "below_conduction_band_eV": null}, {"charges": "-2/-4", "above_valence_band_eV": null, "below_conduction_band_eV": null}]}, "structure": {"cell": {"a": 9.981, "c": 5.774}, "sites": [["Ag", "2a", 0, 0, 0], ["Dy", "6c", 0.1332, 0.361, 0.3978], ["Ge", "2b", "1/3", "2/3", 0.813], ["S", "2b", "1/3", "2/3", 0.1919], ["S", "6c", 0.107, 0.275, 0.9366], ["S", "6c", 0.1016, 0.5807, 0.6514]], "relaxed_in": "r²SCAN", "starting_structure": "a guess, made by putting other elements into another crystal's structure, and relaxing or resizing it with learned potentials"}, "ground_state": {"method": "r²SCAN", "program": "our DFT code", "energy_above_hull_meV_per_atom": 10, "magnetic_order_without_4f_moments": "none"}, "notes_on_the_results": {"notes": ["As the Fermi level rises through the gap, the defect's charge seems to go from 0 to −1, then −2, then −4. (0/−1) isn't settled, and came out 0.41 eV above the valence-band top and 2.51 eV below the conduction-band bottom. (−1/−2) isn't settled, and came out 0.75 eV above the valence-band top and 2.17 eV below the conduction-band bottom. (−2/−4) isn't settled: at a charge of −3, not every starting structure settled in the search for a distortion that traps its hole. Whatever that state's energy, the charges −2 and −4 cross 2.74 eV above the valence-band top and 0.18 eV below the conduction-band bottom. The charge of −2 may not be stable at all, since the state at a charge of −3 may lie lower. No positive state was found to be stable in the gap.", "Counting from the valence-band top, the study from r²SCAN's energies, in the same gap, has (0/−1) at 0.64 eV; (−1/−2) at 0.98 eV; (−2/−4) unsettled at 2.73 eV. Not all of that study's levels are settled.", "At a charge of −2, it has 5 S at 2.64 to 2.96 Å and 1 Ag at 3.06 Å, where Dy had 8 S at 2.77 to 3.20 Å and 1 Ag at 3.21 Å (of which 3 S are now 3.28 to 3.74 Å away), and lies 0.4 Å off the site. At a charge of −1, with one unpaired electron and 72% of the atoms' spin on two Ag and four S, it has 4 S at 2.49 to 2.94 Å and 1 Ag at 2.96 Å, where Dy had 8 S at 2.77 to 3.20 Å and 1 Ag at 3.21 Å (of which 4 S are now 3.25 to 3.86 Å away), and lies 0.9 Å off the site. At a charge of −4, it has 6 S at 2.63 to 3.21 Å and 1 Ag at 3.02 Å, where Dy had 8 S at 2.77 to 3.20 Å and 1 Ag at 3.21 Å (of which 2 S are now 3.29 to 3.67 Å away), and lies 0.3 Å off the site. At a charge of 0, it has 4 S at 2.43 to 2.96 Å and 1 Ag at 2.84 Å, where Dy had 8 S at 2.77 to 3.20 Å and 1 Ag at 3.21 Å (of which 4 S are now 3.27 to 3.82 Å away), and lies 0.9 Å off the site, and one Ag atom has moved 0.8 Å towards the defect's site.", "Where Ag has a partly filled d or f shell, its levels are less sure, since its structures and spins come from semilocal functionals, and a hybrid too can misplace such a shell. No run was made at a positive charge, since the search stops where PBEsol shows no level of the defect's own for more holes, so such a state isn't ruled out. Not every starting structure settled in the search for a distortion that traps a hole at a charge of −4, so a lower state at a charge of −3 may have been missed.", "HSE06 often makes so wide a gap too narrow, by a few tenths of an eV or, in the widest, by over 2 eV, so levels may lie further from one edge or both than is given, and one just inside the true gap may be missed."], "on_the_method": {"known_error": "This sort of defect wasn't checked systematically, but donors' levels deeper than 0.1 eV were 0.3 eV from measured ones on average, and anion vacancies' 0.5 eV."}}, "run_times": {"this_property": ["Our DFT code, r²SCAN single point (24 atoms, 36 k-points): 14 s on 4 vCPUs (AMD EPYC).", "Our DFT code, HSE06 single point with band energies (24 atoms, 36 k-points, bands at 4 k-points): 11 min on 16 vCPUs (Intel Xeon).", "Our DFT code, r²SCAN single point with band energies (24 atoms, 45 k-points, bands at 4 k-points): 22 s on 4 vCPUs (AMD EPYC).", "Our DFT code, r²SCAN DFPT Γ-point phonons, permittivity and Born charges with their ground state (24 atoms, 45 k-points, 288-point k-mesh for the field's response in a reduced basis): 26 min on 16 vCPUs (Intel Xeon).", "pydefect, finite-size charge corrections, 20 runs: 2 to 3 s each on 4 vCPUs (AMD EPYC), summing to 51 s.", "Its runs, timed or not, include those on the perfect crystal, and the semilocal search for the defect's structures."]}}